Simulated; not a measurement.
{"formula": "Cs3Ho3NpS8", "space_group": "R-3m", "property": "effective masses", "method": {"name": "r²SCAN+rVV10 without spin–orbit coupling or phonons, as the bare bands' conductivity masses, averaged over each edge's carriers at 300 K", "program": "Our DFT code and BoltzTraP2 26.3.1", "known_error": "We have no test on magnets or on bands as narrow as its electrons', whose masses depend strongly on the functional, and whose real carriers often hop as small polarons."}, "notes": ["A carrier's mass is the harmonic mean over directions.", "The distance to the next band is the least at one k-point, among the states within 0.1 eV of the edge.", "A density-of-states mass is that of one band with both spins which would hold as many carriers.", "Real 4f levels, which are left out, can lie within the gap, and then take the place of a band edge.", "The moments are held in their order, which a real crystal may have lost at 300 K. Another order, even of nearly the same energy, can halve or double a heavy mass.", "Values are capped at 50 mₑ. A heavier mass is only rough, and the interpolation's noise can make it far too light.", "In reality an actinide's 5f bands are much changed by spin–orbit coupling and by correlation, which are left out, so the figures for any edge that is made of them are only a rough guide.", "Coordinates of k are in the reciprocal axes of the conventional cell.", "The remaining notes are on the crystal's structure and ground state.", "Ho is calculated as trivalent, with its 4f electrons held in the core, so their moment and levels are left out. Its PAW file is pslibrary's, regenerated with an added f projector that was set by agreement with VASP.", "A partly filled 5f shell has several states in r²SCAN, and a calculation can end in one that is up to 0.1 eV per atom above the lowest, with another gap and another ranking of the magnetic orders.", "The ground state's moments on neptunium are the spins alone, without the orbital moments that spin–orbit coupling brings. The real moments on neptunium, and their order, may be quite different, or they may vanish.", "r²SCAN puts the filled 5f levels of neptunium too high and the empty ones too low, so the real gap may be much wider than r²SCAN's.", "r²SCAN+rVV10 can choose the wrong magnetic order, or give one to a crystal that really has none."], "caution": "Some of these results are doubtful; see the notes after them.", "values": {"electron_mass_mₑ": 3.5, "electron_masses_by_direction_mₑ": {"in the ab plane": 2.4, "along c": "over 50"}, "electron_density_of_states_mass_mₑ": 5.4, "effective_density_of_conduction_states_at_300_K_per_cm3": 3.2e+20, "conduction_bottom_at": "zone-boundary point k = (0, 0.5, 1)", "distance_to_the_next_conduction_band_of_its_spin_eV": 0.01, "distance_to_the_conduction_bottom_of_the_other_spin_eV": 0.73, "hole_mass_mₑ": 2.3, "hole_masses_by_direction_mₑ": {"in the ab plane": 1.6, "along c": 13}, "hole_density_of_states_mass_mₑ": 1.5, "effective_density_of_valence_states_at_300_K_per_cm3": 4.6e+19, "valence_top_at": "Γ", "distance_to_the_next_valence_band_of_its_spin_eV": 0.05, "distance_to_the_valence_top_of_the_other_spin_eV": 0.6}, "structure": {"cell": {"a": 7.999, "c": 24.388}, "sites": [["Cs", "9d", 0.5, 0, 0.5], ["Ho", "9e", 0.5, 0, 0], ["Np", "3a", 0, 0, 0], ["S", "6c", 0, 0, 0.2735], ["S", "18h", 0.1651, 0.8349, 0.0596]], "relaxed_in": "r²SCAN+rVV10", "starting_structure": "a calculated one from the Alexandria database"}, "ground_state": {"method": "r²SCAN+rVV10", "program": "our DFT code", "energy_above_hull_meV_per_atom": 0, "magnetic_order_without_4f_moments": "ferromagnetic", "kind_of_order_is_decided_in_this_method": false}, "notes_on_the_results": {"notes": ["Electrons, whose edge lies at the zone-boundary point k = (0, 0.5, 1): 2.38 mₑ in the ab plane and 100 along c, with a harmonic mean of 3.53. Their density-of-states mass, that of one band with both spins which would hold as many carriers as all their valleys do, is 5.45 mₑ. At the edge's own wavevector, the next band of its spin lies 0.27 eV higher. Among the states within 0.1 eV of the edge, that vertical distance falls to about 0.01 eV. The other spin's edge lies about 0.73 eV higher.", "HSE06 puts the valence top in the other spin, so the holes' masses may differ from these.", "The gap of these bands, 1.33 eV, is well under HSE06's, 2.83, so their edges may be other states than the real ones, or have other shapes.", "The remaining notes are on the crystal's structure and ground state.", "Its orders lie further apart than couplings of spins could put them, mostly by their fillings of the 5f orbitals, so the order is in doubt."]}, "run_times": {"this_property": ["Our DFT code, r²SCAN+rVV10 single point with band energies, 6 runs (15 atoms, 84 k-points, spin-polarised): from 3.7 min (bands at 37 k-points) to 8.4 min (bands at 271 k-points) on 16 vCPUs (Intel Xeon), summing to 36 min.", "BoltzTraP2, band interpolation and Boltzmann transport (15 atoms, 7 bands, 538 irreducible k-points): 21 s on 4 vCPUs (AMD EPYC).", "Together these used 9.6 vCPU-hours."]}}